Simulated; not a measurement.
{"formula": "FeRuIr6", "space_group": "P4/mmm", "property": "magnetic moments under pressure", "method": {"name": "r²SCAN, from cells of slightly less and more volume with the shape and atoms relaxed, at 0 K", "program": "dft", "known_error": "In our tests of r²SCAN on three strongly magnetic metals, the net moment's fall with pressure was within 12% of the measured one in two of them, but three times too small in YFe₂, and in 29 crystals whose d ln m/d ln V was 1 or more, another meta-GGA found no magnetic order in half, and typically differed by a factor of two in the rest."}, "notes": ["The values leave out spin–orbit coupling.", "The remaining notes are on the crystal's structure and ground state.", "r²SCAN can give a metal moments that are too large, or that the real one lacks, and can choose the wrong order."], "structure": {"cell": {"a": 3.814, "c": 7.656}, "sites": [["Fe", "1a", 0, 0, 0], ["Ru", "1b", 0, 0, 0.5], ["Ir", "1c", 0.5, 0.5, 0], ["Ir", "1d", 0.5, 0.5, 0.5], ["Ir", "4i", 0, 0.5, 0.2518]], "relaxed_in": "r²SCAN", "starting_structure": "a calculated one from the Alexandria database"}, "values": {"log_moment_slope_with_log_volume": 0.71, "hydrostatic_bulk_modulus_GPa": 334}, "ground_state": {"method": "r²SCAN", "program": "dft", "energy_above_hull_meV_per_atom": 0, "magnetic_order": "antiferromagnetic"}, "notes_on_the_results": {"notes": ["With 2% less and more volume (steps of 0.02 in ln V), and the shape and atoms relaxed, in the same magnetic order, the pressure changes by +7.01 and −6.35 GPa, which is a bulk modulus of 334 GPa. Each 1% of volume changes a by 0.32% and c by 0.35%.", "The integral of the spin density's size, which is 0.50 μB per atom, changes by −1.47% when squeezed and by +1.38% when stretched, so d ln m/d ln V is 0.71."]}, "run_times": {"this_property": ["r²SCAN relaxation in a fixed cell, 6 runs (16 atoms, 400 k-points, spin-polarised): from 40 s (2 steps) to 81 s (3 steps) on 16 vCPUs (AMD EPYC), summing to 5.7 min."]}}